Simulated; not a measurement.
{"material": "amorphous SiO₂/largely crystalline HfO₂ with an oxide layer of 50% Ga and 50% Li", "family": "dipole layers between amorphous silica and largely crystalline hafnia", "design": {"dopant": "Li", "codopant": "Ga", "share": 50}, "added_cations_1e14_per_cm2": {"Ga": 3.63, "Li": 3.63}, "method": "Learned potentials made this structure. NEP89 quenched the two films, and PET-MAD relaxed them, and then, with every mass set to 25 u, melted the middle of the stack at 5000 K, held it at 3200 K for 4.5 ps, cooled it to 1400 K in 9 ps and then to 100 K, and relaxed it. r²SCAN at 500 eV (PAW, Γ point, dipole correction) then relaxed it for up to 12 steps, towards 0.12 eV/Å. Atoms tagged 0 stayed where the potentials put them, and those tagged 2 moved as one body. The undoped stacks' and crystalline oxides' values were calculated beforehand in the DFT code, with the same PAW files. A threshold shift is the vacuum step of a blank, which is the same stack with a layer of HfO₂, less this stack's.", "check_against_measurements": "This method missed its check: for six elements, differences between mean shifts were 0.32 V off, where 0.25 was allowed and predicting no change gives 0.44. That supports a large change's direction, and not its size. The other quantities are unchecked. No measured shift was compared for Ga. No measured shift was compared for Li.", "limits": "There is no silicon channel, gate metal or fixed charge, and the layer was put at the interface by hand. The potentials have no explicit long-range electrostatics. PET-MAD's energies favour large dipoles more than r²SCAN's do, so it probably exaggerates differences between layers. The slab's free faces can set its gap. The melt's height is fixed by an assumed volume for each oxide, which the added thickness mostly repeats.", "note": "This is one small glass. Its step scatters from glass to glass by 0.6 to 1.2 V, depending on the layer, so only the mean of many is a prediction. A state's shares are as the DFT code divides it among the atoms, and another division would give other shares.", "zero_of_the_shifts": "The blank only adds HfO₂ to HfO₂, which should shift nothing, yet its vacuum step lies 0.26 ± 0.05 V from that of the stack with no layer, for an unknown cause. So the zero of these shifts is unsure by about that much, and those from the blank were mostly more negative than the measured ones.", "threshold_shift_of_all_cells_V": {"mean": -0.603, "standard_error": 0.082, "cells": 127, "mean_from_the_stack_with_no_layer": -0.336}, "r2SCAN": {"vacuum_step_hafnia_less_silica_eV": 0.136, "slab_gap_eV": 3.432, "highest_filled_state_shares": {"O": 0.95, "Si": 0.0, "Hf": 0.04, "Li": 0.01, "Ga": 0.0}, "lowest_empty_state_shares": {"O": 0.66, "Si": 0.23, "Hf": 0.02, "Li": 0.04, "Ga": 0.06}, "threshold_shift_V": -1.728, "largest_force_left_eV_per_angstrom": 0.098, "dopants": {"Ga": {"effective_coordination_number": 3.78, "oxygen_bond_angstrom": 1.841, "share_of_its_oxygens_on_Si": 0.29, "share_of_its_oxygens_on_Hf": 0.79}, "Li": {"effective_coordination_number": 3.37, "oxygen_bond_angstrom": 1.991, "share_of_its_oxygens_on_Si": 0.36, "share_of_its_oxygens_on_Hf": 0.64}}, "Si_O_Si_bridges": 42, "oxygens_on_one_Si": 12, "O_O_bonds": 0}, "structure_from_the_learned_potentials": {"cell_angstrom": [10.5, 10.5, 28.0], "elements": "O O O Si O O Si O O Si Si Si O O Si Si O Si O Si O Si Si Si O O Si O Si O O O Si Si O O Si O O Si O O Si O O O O O O O O O O Si O Si Si O O Si O O O O O O O O Si O O O O O O O Hf Hf Hf Hf Hf Hf O Hf O Hf O O O O Hf O Hf O O O Hf O O Hf O O O O O O Hf Hf O O O O Hf Hf O O O O O O O O O O Hf O O O O O Hf Hf Hf Hf O Hf O Hf O O O O O Hf O O O Li O O Li Ga O Li O Ga O Ga Li Ga", "tags": "1001000010000011101111011111001000101000010000101111001100011000011101012112222121111112122211222211221111112121212121112122212122112222121212211111111111111111", "positions_angstrom": [[1.272, 7.858, 14.457], [1.394, 6.51, 7.461], [8.62, 4.161, 5.204], [0.205, 6.806, 11.217], [8.257, 10.079, 8.744], [5.277, 7.773, 5.676], [3.845, 8.242, 6.244], [9.301, 0.424, 6.642], [5.712, 8.45, 9.946], [4.896, 7.31, 8.954], [1.675, 0.043, 8.829], [8.517, 4.153, 8.332], [9.757, 8.275, 7.375], [2.667, 0.768, 7.792], [7.125, 9.559, 9.865], [6.625, 1.704, 11.007], [5.439, 2.29, 11.992], [6.628, 7.547, 6.53], [4.236, 6.16, 9.779], [2.288, 10.442, 12.01], [3.937, 2.296, 9.908], [8.275, 9.464, 15.189], [4.367, 3.67, 6.246], [4.018, 7.979, 13.145], [7.892, 1.437, 11.899], [9.396, 6.071, 11.748], [8.151, 5.108, 11.386], [9.53, 9.226, 14.228], [2.022, 5.938, 6.079], [6.277, 7.185, 8.096], [7.991, 8.782, 10.979], [3.202, 4.806, 6.112], [3.911, 0.792, 6.782], [8.727, 9.536, 7.293], [6.49, 2.637, 9.638], [3.847, 7.892, 7.848], [0.442, 8.864, 13.534], [3.892, 2.138, 5.824], [4.679, 3.568, 7.836], [0.535, 7.675, 8.182], [0.061, 2.708, 6.373], [8.097, 3.947, 12.445], [7.195, 4.681, 5.874], [7.486, 8.92, 6.462], [1.434, 8.998, 8.426], [0.747, 5.16, 5.362], [7.175, 8.246, 15.0], [3.81, 9.864, 6.001], [0.148, 7.045, 9.612], [6.207, 0.28, 10.35], [5.55, 8.531, 12.783], [1.072, 10.312, 13.062], [7.202, 4.192, 7.412], [10.064, 4.243, 6.023], [6.745, 5.967, 11.533], [2.543, 5.315, 12.551], [5.148, 2.332, 8.764], [7.341, 6.294, 5.813], [0.371, 0.977, 8.628], [3.89, 2.494, 11.533], [2.026, 10.469, 10.403], [2.702, 7.331, 5.489], [9.688, 4.899, 7.475], [8.979, 2.593, 8.448], [5.714, 4.137, 5.396], [1.551, 5.823, 11.32], [3.403, 4.03, 11.914], [8.336, 4.768, 9.799], [9.943, 1.676, 7.497], [3.755, 6.462, 12.622], [5.21, 1.019, 7.778], [3.169, 9.105, 12.352], [10.05, 0.951, 22.796], [2.832, 9.625, 19.202], [9.634, 2.317, 14.6], [1.301, 3.344, 20.78], [3.053, 4.762, 21.262], [1.3, 2.099, 22.368], [8.306, 7.344, 22.371], [1.086, 6.136, 15.616], [6.553, 4.763, 21.261], [8.619, 5.71, 17.684], [10.152, 1.897, 18.17], [8.418, 8.899, 18.57], [4.452, 0.697, 17.767], [5.518, 9.796, 14.697], [4.427, 3.09, 16.818], [8.312, 8.593, 20.789], [1.937, 6.71, 17.443], [1.302, 5.872, 20.981], [10.053, 10.008, 21.274], [1.304, 8.593, 20.788], [1.116, 8.158, 18.645], [10.188, 9.872, 19.215], [10.056, 8.64, 22.751], [3.052, 8.642, 22.744], [8.302, 2.097, 22.366], [3.05, 3.394, 22.736], [1.217, 9.458, 17.263], [5.888, 7.172, 16.342], [10.051, 3.393, 22.742], [4.801, 0.623, 20.977], [7.331, 7.39, 17.812], [1.186, 4.28, 16.46], [7.07, 4.663, 18.978], [1.712, 1.511, 16.498], [4.516, 2.598, 18.795], [10.495, 2.781, 16.297], [4.804, 5.876, 20.973], [8.546, 9.787, 16.755], [6.55, 3.393, 22.732], [6.546, 2.038, 18.644], [3.05, 10.01, 21.27], [4.725, 9.29, 18.544], [3.057, 6.199, 22.79], [9.738, 6.234, 16.069], [8.304, 0.62, 20.982], [9.81, 4.633, 19.122], [7.365, 0.249, 14.588], [3.345, 4.552, 19.025], [3.052, 0.953, 22.792], [1.78, 5.133, 13.902], [1.3, 0.621, 20.983], [4.799, 3.35, 20.778], [6.551, 10.011, 21.27], [6.606, 9.794, 19.142], [6.554, 6.2, 22.789], [4.251, 0.722, 14.812], [8.308, 3.344, 20.78], [8.304, 5.873, 20.978], [8.269, 3.007, 18.771], [7.917, 2.386, 13.705], [4.8, 2.099, 22.362], [4.805, 7.346, 22.368], [10.052, 6.198, 22.794], [10.053, 4.759, 21.266], [4.234, 8.105, 14.744], [1.304, 7.345, 22.372], [4.42, 5.616, 16.081], [6.555, 8.642, 22.742], [4.567, 7.366, 17.995], [4.803, 8.598, 20.786], [6.549, 0.953, 22.79], [1.269, 0.671, 18.358], [6.946, 5.476, 16.253], [9.775, 7.355, 18.574], [6.399, 3.072, 14.702], [2.446, 5.788, 9.536], [2.657, 1.96, 19.021], [2.98, 1.394, 12.261], [6.46, 0.599, 17.47], [3.542, 5.798, 17.729], [8.744, 3.691, 16.935], [4.958, 5.345, 11.288], [5.588, 9.33, 16.63], [3.542, 1.49, 16.266], [0.337, 8.153, 12.048], [5.666, 4.169, 15.892], [1.424, 3.746, 18.884], [6.672, 7.748, 11.619]]}, "structure_after_r2SCAN": {"cell_angstrom": [10.5, 10.5, 28.0], "elements": "O O O Si O O Si O O Si Si Si O O Si Si O Si O Si O Si Si Si O O Si O Si O O O Si Si O O Si O O Si O O Si O O O O O O O O O O Si O Si Si O O Si O O O O O O O O Si O O O O O O O Hf Hf Hf Hf Hf Hf O Hf O Hf O O O O Hf O Hf O O O Hf O O Hf O O O O O O Hf Hf O O O O Hf Hf O O O O O O O O O O Hf O O O O O Hf Hf Hf Hf O Hf O Hf O O O O O Hf O O O Li O O Li Ga O Li O Ga O Ga Li Ga", "tags": "1001000010000011101111011111001000101000010000101111001100011000011101012112222121111112122211222211221111112121212121112122212122112222121212211111111111111111", "positions_angstrom": [[1.562, 7.919, 14.286], [1.394, 6.51, 7.461], [8.62, 4.161, 5.204], [0.266, 6.82, 11.189], [8.257, 10.079, 8.744], [5.277, 7.773, 5.676], [3.845, 8.242, 6.244], [9.301, 0.424, 6.642], [5.721, 8.457, 9.935], [4.896, 7.31, 8.954], [1.675, 0.043, 8.829], [8.517, 4.153, 8.332], [9.757, 8.275, 7.375], [2.667, 0.768, 7.792], [7.127, 9.562, 9.876], [6.692, 1.728, 10.98], [5.52, 2.35, 11.962], [6.628, 7.547, 6.53], [4.259, 6.138, 9.761], [2.384, 10.524, 11.973], [3.961, 2.326, 9.909], [8.458, 9.525, 15.082], [4.367, 3.67, 6.246], [4.072, 8.074, 13.148], [7.994, 1.462, 11.812], [9.456, 6.108, 11.742], [8.224, 5.127, 11.379], [9.72, 9.192, 14.17], [2.022, 5.938, 6.079], [6.277, 7.185, 8.096], [8.026, 8.78, 10.956], [3.202, 4.806, 6.112], [3.911, 0.792, 6.782], [8.727, 9.536, 7.293], [6.515, 2.632, 9.594], [3.847, 7.892, 7.848], [0.614, 8.893, 13.444], [3.892, 2.138, 5.824], [4.679, 3.568, 7.836], [0.535, 7.675, 8.182], [0.061, 2.708, 6.373], [8.221, 3.941, 12.394], [7.195, 4.681, 5.874], [7.486, 8.92, 6.462], [1.434, 8.998, 8.426], [0.747, 5.16, 5.362], [7.353, 8.322, 14.875], [3.81, 9.864, 6.001], [0.139, 7.024, 9.588], [6.226, 0.292, 10.369], [5.622, 8.582, 12.744], [1.156, 10.373, 12.992], [7.202, 4.192, 7.412], [10.064, 4.243, 6.023], [6.81, 5.967, 11.544], [2.633, 5.388, 12.508], [5.148, 2.332, 8.764], [7.341, 6.294, 5.813], [0.371, 0.977, 8.628], [3.969, 2.561, 11.527], [2.09, 10.517, 10.376], [2.702, 7.331, 5.489], [9.688, 4.899, 7.475], [8.979, 2.593, 8.448], [5.714, 4.137, 5.396], [1.616, 5.847, 11.275], [3.51, 4.112, 11.876], [8.364, 4.799, 9.782], [9.943, 1.676, 7.497], [3.813, 6.557, 12.596], [5.21, 1.019, 7.778], [3.291, 9.211, 12.294], [10.349, 1.144, 22.667], [3.111, 9.806, 19.068], [9.881, 2.381, 14.497], [1.6, 3.537, 20.651], [3.352, 4.954, 21.132], [1.599, 2.291, 22.239], [8.605, 7.536, 22.242], [1.328, 6.25, 15.552], [6.852, 4.955, 21.132], [8.904, 5.858, 17.592], [10.426, 2.045, 18.05], [8.701, 9.041, 18.467], [4.756, 0.86, 17.641], [5.68, 9.891, 14.604], [4.676, 3.26, 16.713], [8.611, 8.785, 20.659], [2.206, 6.864, 17.341], [1.601, 6.064, 20.852], [10.352, 10.2, 21.145], [1.603, 8.786, 20.659], [1.401, 8.329, 18.535], [10.477, 10.038, 19.077], [10.355, 8.832, 22.621], [3.351, 8.834, 22.615], [8.601, 2.289, 22.237], [3.349, 3.587, 22.607], [1.51, 9.605, 17.132], [6.156, 7.288, 16.283], [10.35, 3.585, 22.612], [5.1, 0.816, 20.848], [7.609, 7.536, 17.716], [1.44, 4.419, 16.407], [7.365, 4.828, 18.842], [1.994, 1.669, 16.378], [4.798, 2.767, 18.696], [10.754, 2.916, 16.187], [5.103, 6.068, 20.844], [8.754, 9.908, 16.624], [6.848, 3.585, 22.603], [6.832, 2.209, 18.523], [3.349, 10.202, 21.141], [5.004, 9.451, 18.432], [3.356, 6.391, 22.66], [9.997, 6.41, 15.945], [8.603, 0.812, 20.853], [10.102, 4.799, 18.992], [7.577, 0.303, 14.44], [3.632, 4.718, 18.911], [3.35, 1.146, 22.663], [1.867, 5.149, 13.844], [1.598, 0.814, 20.854], [5.098, 3.542, 20.648], [6.85, 10.203, 21.14], [6.893, 9.963, 19.009], [6.852, 6.392, 22.659], [4.486, 0.869, 14.688], [8.606, 3.537, 20.651], [8.603, 6.065, 20.848], [8.564, 3.15, 18.656], [8.14, 2.371, 13.664], [5.099, 2.292, 22.233], [5.104, 7.538, 22.238], [10.351, 6.39, 22.664], [10.352, 4.952, 21.136], [4.348, 8.242, 14.728], [1.602, 7.537, 22.243], [4.694, 5.76, 15.974], [6.854, 8.834, 22.612], [4.841, 7.508, 17.927], [5.102, 8.79, 20.656], [6.848, 1.145, 22.661], [1.564, 0.827, 18.226], [7.228, 5.606, 16.134], [10.065, 7.52, 18.447], [6.695, 3.108, 14.709], [2.496, 5.694, 9.53], [2.956, 2.112, 18.899], [3.03, 1.487, 12.242], [6.754, 0.749, 17.376], [3.81, 5.957, 17.615], [9.031, 3.846, 16.816], [5.033, 5.376, 11.28], [5.83, 9.453, 16.519], [3.83, 1.654, 16.162], [0.446, 8.191, 11.96], [5.961, 4.297, 15.816], [1.678, 3.936, 18.742], [6.747, 7.743, 11.648]]}, "run_times": ["melt and quench of 2 cells with the learned potential PET-MAD, 64 runs (160 atoms): 3,092 to 6,317 s each on 4 vCPUs (AMD EPYC, Intel Xeon).", "r²SCAN relaxation, 128 runs (160 atoms): 94 to 675 s each on 16 vCPUs (AMD EPYC, Intel Xeon).", "HSE06 single point, 4 runs (160 atoms): 408 to 799 s each on 16 vCPUs (AMD EPYC, Intel Xeon)."]}